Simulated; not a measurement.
{"formula": "BiSc2OsO8", "space_group": "Cmmm", "property": "refractive index and optical absorption", "method": {"name": "r²SCAN by independent particles, moved to HSE06's gap, without excitons, local fields, phonons or spin–orbit coupling", "program": "dft", "known_error": "We have no test on magnets, and in our tests on 54 other crystals with direct gaps over 1.2 eV, it missed the refractive index measured below the gap by 3% on average."}, "notes": ["Spin–orbit coupling, which is left out, may change the gap and this spectrum.", "The onsets share the error of HSE06's gap. In our one test on a magnet of a 4d or 5d metal HSE06's gap was about 2 eV wider than the measured one, and in 44 magnetic insulators of 3d metals it missed by 0.7 eV on average.", "The remaining notes are on the crystal's structure and ground state.", "The magnetic orders were compared without spin–orbit coupling, which is strong on Os, and can change which is lowest.", "r²SCAN can choose the wrong magnetic order, or give one to a crystal that really has none."], "caution": "Some of these results are doubtful; see the notes after them.", "structure": {"cell": {"a": 6.715, "b": 6.807, "c": 6.479}, "sites": [["Bi", "2a", 0, 0, 0], ["Sc", "4l", 0, 0.5, 0.2505], ["Os", "2d", 0, 0, 0.5], ["O", "4g", 0.3152, 0, 0], ["O", "4h", 0.2815, 0, 0.5], ["O", "8n", 0, 0.1904, 0.2763]], "relaxed_in": "r²SCAN", "starting_structure": "a calculated one from the Alexandria database"}, "values": {"refractive_index_at_long_wavelengths": 3.17, "electronic_permittivity": 10.9, "refractive_index_at_589_nm": 3.09, "refractive_index_at_589_nm_by_polarisation": {"along a": 3.31, "along b": 2.81, "along c": 3.15}, "birefringence_at_long_wavelengths": 2.152, "birefringence_at_589_nm": 0.5, "abbe_number": null, "onset_of_direct_absorption_at_1_per_μm_eV": 1.13, "onset_above_band_gap_eV": 0.07, "onset_of_direct_absorption_at_10_per_μm_eV": 1.31, "direct_absorption_at_589_nm_per_μm": 43, "efficiency_of_an_ideal_solar_cell_0.5_μm_thick_by_direct_absorption_percent": 30.6}, "ground_state": {"method": "r²SCAN", "program": "dft", "energy_above_hull_meV_per_atom": 56, "magnetic_order": "antiferromagnetic"}, "notes_on_the_results": {"notes": ["Every transition is moved up by 0.81 eV, which makes the least direct gap 1.09 eV, as in HSE06. The band gap in HSE06 is 1.06 eV, and without phonons nothing is absorbed between the two.", "The transition across r²SCAN's least direct gap is weak: its Kane energy 2|p|²/m is 0.04 eV, as a mean over polarisations (0.12 along a, 0.00 along b and 0.00 along c). The first transition at that point whose mean Kane energy is 1 eV or more lies 0.21 eV higher.", "Some polarisation reaches 1 per μm at 1.09 eV, and at 1.20 eV all of them do, a spread of 0.10 eV. By axis, it is first reached at 1.09 eV along a, 1.20 eV along b and 1.19 eV along c.", "Up to 8 eV, the mean ε₂, smoothed by 0.1 eV, has peaks of 16 at 1.6 eV, 6.1 at 3.5 eV, 5.3 at 4.3 eV and 5.6 at 7.3 eV.", "Light of 589 nm lies above the direct gap, so the index there is the real part of a complex one, which we haven't tested and which can change fast with the wavelength. The mean index doesn't rise from 656 nm to 486, where it is 3.02 and 2.11, so it has no Abbe number.", "The mean indices, the absorption, its onsets and the efficiency are from n and k averaged over the three principal polarisations, whose permittivities are the eigenvalues of the complex tensor. The electronic permittivity is the mean of those eigenvalues in the static limit, and so needn't be the mean index squared. At 589 nm the three polarisations have indices of 2.81, 3.15 and 3.31, and coefficients 4πk/λ of 23, 94 and 12 per μm. Where the polarisations differ much, a real film or powder can be far from their mean, depending on its grains' size and orientation. Strong transitions at lower photon energies push at least one polarisation's ε₁ near or below zero there. Local fields and those transitions' lifetimes would move and weaken that resonance, so the values at this wavelength are only rough.", "Sunlight (AM1.5G) offers 45.2 mA/cm² above the band gap of 1.06 eV, of which a film 500 nm thick on a mirror, with no reflection at its front, absorbs 43.2. With only the radiative loss of a perfect absorber with that gap, a film's efficiency would be 30.6%. That is as uncertain as the absorption near the edge.", "The shift exceeds the gap that it corrects, so the strength of the absorption near the edge is uncertain. Where that absorption is strong, the index is uncertain too, even at long wavelengths. In a magnet one shift for all transitions is crude, and those within an ion's own shell, which colour many such crystals, are missing. With Bi, spin–orbit coupling could lower the edge by anything from almost nothing to about 1.2 eV, and no value from this spectrum is corrected for that. If p, d or f levels of Bi and Os form a band edge, spin–orbit coupling mixes them, which can brighten a weak or forbidden transition, though not one that parity forbids, and can shrink the spread between polarisations.", "HSE06 can hold up moments and open a false gap in a compound of a 4d or 5d metal that is really a metal, as many ruthenates and molybdates are.", "The remaining notes are on the crystal's structure and ground state.", "Without a U, the gap in r²SCAN of a compound with moments on an open d shell can be several times too narrow."]}, "run_times": {"this_property": ["HSE06 single point with band energies (24 atoms, 3×3×3 k-mesh, bands at 10 k-points, spin-polarised): 63 s on 16 vCPUs (Intel Xeon).", "r²SCAN single point with independent-particle optics (24 atoms, 384 k-points, 192-point k-mesh for the optics, 198 bands, k·p interpolation between the k-points, spin-polarised): 1.7 min on 16 vCPUs (Intel Xeon).", "r²SCAN single point with independent-particle optics (24 atoms, 384 k-points, 1 k-point for the optics, 58 empty bands, spin-polarised): 30 s on 16 vCPUs (AMD EPYC).", "Together these used 52 vCPU-minutes."]}}